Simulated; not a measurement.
{"formula": "LaAu9Ga3", "space_group": "C2/m", "property": "orbital make-up of the electronic states", "method": {"name": "r²SCAN, with Löwdin's projections of the states", "program": "our DFT code", "known_error": "In our tests on 61 crystals, our DFT code and VASP agreed within 0.05 eV on a centre and 1 point on a share nine times in ten, but another choice of orbitals often changes a share by 10 to 60% of itself, and typically moves a centre by 0.1 eV, or by 0.3 for an early metal's d and 0.7 for a metal's p."}, "notes": ["Our DFT code projects the states on free atoms' orbitals, made orthogonal by Löwdin's method, and our own script averages over energy, so counts and shares are approximate.", "A shell's centre is the mean energy of the middle 80% of its filled states, over all its element's atoms, and its marks are the means around their 10% and 90% points. Its count includes its share of the bonds, so a formally empty shell has one too.", "Energies are from the Fermi level, and states are counted down to −12 eV, or −17 for La 5d, Ga 4s and Ga 4p. A shell may have gaps between its marks, so its centre is a mean and needn't be a level. Weight in a distant band can pull a mark far out, and the centre too.", "Densities of states are of both spins, and are converged to about 5%, except beside narrow peaks and in dips. Those at the Fermi level are averaged over about 0.1 eV, so beside a steep edge they take in its tail.", "The rest of the states lies in shells that aren't named, such as most elements' outer s, or in no orbital, as between the atoms. Most metals' empty p shells aren't projected on, so their neighbours' counts and shares take in part of that weight.", "The d shell of La is wide enough to take in part of the neighbours' states, so its weight in the filled states and at the Fermi level can be too high.", "The f shell of La is empty in the free atom, so its count is mixed in from other states, and its weight in the filled states and at the Fermi level depends much on the projection.", "These states are calculated without spin–orbit coupling, which would split Au 5d."], "structure": {"cell": {"a": 5.395, "b": 13.559, "c": 6.864, "beta": 106.53}, "sites": [["La", "2a", 0, 0, 0], ["Au", "2c", 0, 0, 0.5], ["Au", "8j", 0.069, 0.3922, 0.2147], ["Au", "8j", 0.1207, 0.1794, 0.3333], ["Ga", "2d", 0, 0.5, 0.5], ["Ga", "4e", 0.25, 0.25, 0]], "relaxed_in": "r²SCAN", "starting_structure": "a calculated one from the Alexandria database"}, "values": {"filled_shells": {"La 5d": {"electrons_per_atom": 2.1, "centre_eV": -3.25, "lower_mark_eV": -7.0, "upper_mark_eV": -0.3}, "La 4f": {"electrons_per_atom": 0.2, "centre_eV": -2.67, "lower_mark_eV": -5.9, "upper_mark_eV": -0.3}, "Au 5d": {"electrons_per_atom": 9.7, "centre_eV": -4.79, "lower_mark_eV": -6.4, "upper_mark_eV": -3.1}, "Ga 4s": {"electrons_per_atom": 1.2, "centre_eV": -7.36, "lower_mark_eV": -10.4, "upper_mark_eV": -1.5}, "Ga 4p": {"electrons_per_atom": 2.5, "centre_eV": -4.36, "lower_mark_eV": -8.1, "upper_mark_eV": -0.7}}, "states_at_the_fermi_level_per_eV_per_atom": 0.31, "mean_states_per_eV_per_atom_in_ranges_from_the_fermi_level": {"−1.5 to 0 eV": 0.33, "−0.3 to 0 eV": 0.33, "0 to 0.3 eV": 0.35, "0 to 1.5 eV": 0.35}, "shares_at_the_fermi_level_percent": {"Ga 4p": 22, "Au 5d": 19, "La 5d": 17, "Ga 4s": 8, "La 4f": 2, "the rest": 33}, "states_at_the_fermi_level_per_eV_per_atom_of_its_element": {"La 5d": 0.67, "La 4f": 0.083, "Au 5d": 0.084, "Ga 4s": 0.11, "Ga 4p": 0.29}}, "ground_state": {"method": "r²SCAN", "program": "our DFT code", "energy_above_hull_meV_per_atom": 35, "magnetic_order": "none"}, "notes_on_the_results": {"notes": ["Within 1.5 eV of the Fermi level the density of states, per eV and atom and averaged over about 0.1 eV, is highest (0.55) at the upper end of that range. Within 1.5 eV of the Fermi level it is lowest (0.28) at the lower end of that range."]}, "run_times": {"this_property": ["Our DFT code, r²SCAN single point with density of states (13 atoms, 384 k-points, 1,960-point k-mesh for the density of states): 71 s on 16 vCPUs (AMD EPYC)."]}}